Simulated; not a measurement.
{"pair": "Zn–Ge", "atomic_numbers": [30, 32], "series": ["Short-range repulsion between Zn and another atom", "Short-range repulsion between Ge and another atom"], "about": "The energy of two neutral atoms as they're pushed together, over that of the separate atoms in the same method. It sets how an ion scatters and slows in plasma etching, sputtering and implantation. Each value is that of the lowest electronic state found with the nuclei at rest. A real collision can be too fast to stay in that state, and can eject electrons, and in a solid the neighbours change the last few eV.", "method": "All-electron calculations in PySCF, spin-unrestricted, with scalar relativity (spin-free X2C), Gaussian nuclei, density fitting and no spin–orbit coupling. The basis is Dyall's uncontracted all-electron triple-zeta one, to which we added even-tempered diffuse functions, and d and f functions in its gaps. It has no counterpoise correction. Of the functionals, r²SCAN is the main one, and only ωB97M-V has a term for dispersion.", "search": "At each distance r²SCAN searched the spins and the numbers of filled σ, π, δ and φ orbitals, in the like double-zeta basis, with real orbitals and the symmetry C2v. It moved one electron at a time, tried the neighbouring distances' configurations and orbitals, and tried opposite spins on the two atoms. The other methods ranked up to twelve of its configurations within 2 eV of its lowest, in that basis. Its own lowest few and each of theirs were then run in the triple-zeta basis, where each method gives its lowest. They all start from r²SCAN's orbitals, so they can miss a state that it puts higher or lacks, as where Hartree–Fock would part the two spins further, or slide into another of the same symmetry. No solution's stability was tested, so one may be a saddle point, and too high. For each free atom, up to eight within 2 eV were run in every method. A d-block atom was also run from every high-spin filling of its s and d orbitals, and of their hybrids. Under about 100 eV, Hartree–Fock then made a like search of its own for the pair, and gives the lower of its two results. MP2 and CCSD(T) weren't run on that search's states.", "correlated_methods": "CCSD(T) is unrestricted MP2 in the triple-zeta basis, plus the difference between CCSD(T) and MP2 in the double-zeta one, without its highest empty orbitals. For the pair it's the lowest over the configurations that are lowest in r²SCAN, ωB97M-V or MP2. A run with an amplitude over 0.6 has broken down, and isn't counted, for the pair or for an atom. CCSD(T) also needs the same Hartree–Fock determinant in both bases. So under 100 eV it isn't given where a jump in the difference between their MP2 correlation energies suggests otherwise, as at about 0.2% of points. MP2 and CCSD(T) correlate the outer 26 of the 62 electrons, and are given only at distances where a gap still lies between those and the rest. In MP2 tests of four heavy pairs that freeze shallow shells, that raised the repulsion by up to 4% at 20 to 110 eV, and by up to 16% at a few eV.", "formulas": "ZBL, Kr–C and Molière aren't calculations of this pair. They're the general screened Coulomb formulas that simulators of sputtering and implantation use, with the last two on Firsov's screening length, as in SDTrimSP's manual (Mutzke et al., report IPP 2019-02).", "numerical_checks": "A sample of 89 pairs was searched again, about twice as widely. Atoms with open d shells are the hardest to search, and there is one such atom in 39 of those pairs, and two in 14. Of the sample's 1845 distances, the second search was over 0.05 eV lower at 5 (at worst by 0.08 eV, for Mg–La at 2.2 Å, or 4% of its energy of 2.11 eV), and the first at 4 (at worst by 0.12 eV, for Br–Zr at 2 Å, or 7.1% of its energy of -1.67 eV). At 24 test geometries of 12 pairs, a much finer grid, exact integrals on the same density, and dropping fewer nearly dependent functions each moved r²SCAN's repulsion by at most 0.004 eV, and at most 0.7%.", "lab_check": "This sort of pair hasn't been checked against measurements, which we have only for pairs of noble gases. Pairs of noble gases missed our check against 26 curves of 14 pairs, which were fitted to the scattering of fast beams between 1954 and 1974, and mostly come from one review (Leonas, Sov. Phys. Usp. 15, 266 (1973)). At the middles of those curves, from 0.4 to 78 eV, r²SCAN's closest approach is off by a mean 5.4% (the mark was 5%, the signed mean is +3.7% and the worst 13%), CCSD(T)'s by 5.4% and the ZBL formula's by 9.7%. In its changes between pairs, of a mean 0.61 Å, r²SCAN is off by 21% (the mark was a third), with the right sign in 219 of the 222 over 0.1 Å.", "free_atoms_in_r²SCAN": {"Zn": {"spin": 0, "highest_filled_level_eV": -6.22}, "Ge": {"spin": 2, "highest_filled_level_eV": -4.69}}, "energies_eV": [{"distance_Å": 0.25, "r²SCAN": 9821.5, "LDA": 9801.3, "PBE0": 9816.5, "ωB97M-V": 9821.5, "Hartree–Fock": 9824.8, "MP2": 9828.6, "ZBL": 10061.1, "Kr–C": 9965.5, "Molière": 9960.0}, {"distance_Å": 0.3, "r²SCAN": 6464.3, "LDA": 6448.6, "PBE0": 6460.7, "ωB97M-V": 6464.9, "Hartree–Fock": 6466.8, "ZBL": 6525.8, "Kr–C": 6514.1, "Molière": 6737.8}, {"distance_Å": 0.35, "r²SCAN": 4300.0, "LDA": 4288.3, "PBE0": 4296.8, "ωB97M-V": 4300.5, "Hartree–Fock": 4299.2, "ZBL": 4417.9, "Kr–C": 4433.8, "Molière": 4770.3}, {"distance_Å": 0.4, "r²SCAN": 2918.7, "LDA": 2910.2, "PBE0": 2916.6, "ωB97M-V": 2919.6, "Hartree–Fock": 2916.6, "ZBL": 3092.7, "Kr–C": 3112.5, "Molière": 3487.6}, {"distance_Å": 0.45, "r²SCAN": 2061.2, "LDA": 2054.7, "PBE0": 2059.8, "ωB97M-V": 2062.3, "Hartree–Fock": 2059.2, "ZBL": 2224.1, "Kr–C": 2239.7, "Molière": 2609.5}, {"distance_Å": 0.5, "r²SCAN": 1505.3, "LDA": 1499.0, "PBE0": 1505.2, "ωB97M-V": 1507.3, "Hartree–Fock": 1508.1, "ZBL": 1635.0, "Kr–C": 1645.0, "Molière": 1986.3}, {"distance_Å": 0.6, "r²SCAN": 835.1, "LDA": 830.3, "PBE0": 835.4, "ωB97M-V": 837.0, "Hartree–Fock": 839.4, "ZBL": 930.6, "Kr–C": 932.6, "Molière": 1193.2}, {"distance_Å": 0.7, "r²SCAN": 483.4, "LDA": 480.2, "PBE0": 483.7, "ωB97M-V": 484.7, "Hartree–Fock": 485.3, "MP2": 485.0, "CCSD(T)": 484.9, "ZBL": 558.1, "Kr–C": 556.8, "Molière": 740.9}, {"distance_Å": 0.8, "r²SCAN": 289.8, "LDA": 287.3, "PBE0": 290.9, "ωB97M-V": 291.4, "Hartree–Fock": 293.7, "MP2": 291.7, "CCSD(T)": 291.6, "ZBL": 347.9, "Kr–C": 345.6, "Molière": 470.6}, {"distance_Å": 0.9, "r²SCAN": 170.7, "LDA": 168.9, "PBE0": 171.5, "ωB97M-V": 172.1, "Hartree–Fock": 172.7, "MP2": 170.7, "CCSD(T)": 171.2, "ZBL": 223.5, "Kr–C": 220.9, "Molière": 303.8}, {"distance_Å": 1.0, "r²SCAN": 101.4, "LDA": 100.1, "PBE0": 102.2, "ωB97M-V": 102.6, "Hartree–Fock": 102.9, "MP2": 101.3, "CCSD(T)": 101.6, "ZBL": 147.1, "Kr–C": 144.4, "Molière": 198.7}, {"distance_Å": 1.1, "r²SCAN": 62.1, "LDA": 60.95, "PBE0": 62.86, "ωB97M-V": 63.27, "Hartree–Fock": 63.74, "MP2": 62.1, "CCSD(T)": 62.47, "ZBL": 98.91, "Kr–C": 96.08, "Molière": 131.2}, {"distance_Å": 1.2, "r²SCAN": 38.74, "LDA": 37.74, "PBE0": 39.48, "ωB97M-V": 39.84, "Hartree–Fock": 40.83, "MP2": 38.83, "CCSD(T)": 39.22, "ZBL": 67.73, "Kr–C": 64.77, "Molière": 87.41}, {"distance_Å": 1.3, "r²SCAN": 24.43, "LDA": 23.53, "PBE0": 25.13, "ωB97M-V": 25.46, "Hartree–Fock": 26.67, "MP2": 24.61, "CCSD(T)": 25.0, "ZBL": 47.16, "Kr–C": 44.13, "Molière": 58.63}, {"distance_Å": 1.4, "r²SCAN": 15.38, "LDA": 14.56, "PBE0": 16.03, "ωB97M-V": 16.33, "Hartree–Fock": 17.67, "MP2": 15.66, "CCSD(T)": 16.0, "ZBL": 33.34, "Kr–C": 30.32, "Molière": 39.56}, {"distance_Å": 1.5, "r²SCAN": 9.524, "LDA": 8.775, "PBE0": 10.12, "ωB97M-V": 10.4, "Hartree–Fock": 11.77, "MP2": 9.907, "CCSD(T)": 10.16, "ZBL": 23.91, "Kr–C": 20.97, "Molière": 26.83}, {"distance_Å": 1.6, "r²SCAN": 5.684, "LDA": 5.005, "PBE0": 6.218, "ωB97M-V": 6.492, "Hartree–Fock": 7.809, "MP2": 6.151, "CCSD(T)": 6.321, "ZBL": 17.36, "Kr–C": 14.59, "Molière": 18.28}, {"distance_Å": 1.8, "r²SCAN": 1.493, "LDA": 0.947, "PBE0": 1.912, "ωB97M-V": 2.18, "Hartree–Fock": 3.256, "MP2": 1.82, "CCSD(T)": 1.848, "ZBL": 9.48, "Kr–C": 7.155, "Molière": 8.58}, {"distance_Å": 2.0, "r²SCAN": -0.261, "LDA": -0.697, "PBE0": 0.059, "ωB97M-V": 0.327, "Hartree–Fock": 1.123, "MP2": 0.117, "CCSD(T)": 0.053, "ZBL": 5.383, "Kr–C": 3.558, "Molière": 4.077}, {"distance_Å": 2.2, "r²SCAN": -0.89, "LDA": -1.246, "PBE0": -0.653, "ωB97M-V": -0.394, "Hartree–Fock": 0.175, "MP2": -0.317, "CCSD(T)": -0.43, "ZBL": 3.155, "Kr–C": 1.789, "Molière": 1.957}], "closest_approach": {"about": "The turning point of a head-on collision with that energy in the centre-of-mass frame, by interpolating each method's energies.", "values": [{"energy_eV": 1, "distance_Å": {"r²SCAN": 1.84, "LDA": 1.796, "PBE0": 1.876, "ωB97M-V": 1.905, "Hartree–Fock": 2.017, "MP2": 1.868, "CCSD(T)": 1.868, "ZBL": 2.662, "Kr–C": 2.371, "Molière": 2.385}, "formulas'_errors_in_%_of_r²SCAN's_distance": {"ZBL": 44.7, "Kr–C": 28.8, "Molière": 29.6}, "of_the_methods_but_Hartree–Fock": {"spread_in_%_of_r²SCAN's_distance": 5.9, "against_ZBL": "all stop the atoms closer together"}}, {"energy_eV": 3, "distance_Å": {"r²SCAN": 1.707, "LDA": 1.677, "PBE0": 1.731, "ωB97M-V": 1.747, "Hartree–Fock": 1.817, "MP2": 1.726, "CCSD(T)": 1.73, "ZBL": 2.219, "Kr–C": 2.049, "Molière": 2.083}, "formulas'_errors_in_%_of_r²SCAN's_distance": {"ZBL": 30.0, "Kr–C": 20.1, "Molière": 22.1}, "of_the_methods_but_Hartree–Fock": {"spread_in_%_of_r²SCAN's_distance": 4.1, "against_ZBL": "all stop the atoms closer together"}}, {"energy_eV": 10, "distance_Å": {"r²SCAN": 1.49, "LDA": 1.475, "PBE0": 1.502, "ωB97M-V": 1.509, "Hartree–Fock": 1.54, "MP2": 1.498, "CCSD(T)": 1.503, "ZBL": 1.782, "Kr–C": 1.705, "Molière": 1.759}, "formulas'_errors_in_%_of_r²SCAN's_distance": {"ZBL": 19.6, "Kr–C": 14.5, "Molière": 18.1}, "of_the_methods_but_Hartree–Fock": {"spread_in_%_of_r²SCAN's_distance": 2.3, "against_ZBL": "all stop the atoms closer together"}}, {"energy_eV": 30, "distance_Å": {"r²SCAN": 1.255, "LDA": 1.249, "PBE0": 1.261, "ωB97M-V": 1.263, "Hartree–Fock": 1.272, "MP2": 1.256, "CCSD(T)": 1.259, "ZBL": 1.431, "Kr–C": 1.403, "Molière": 1.471}, "formulas'_errors_in_%_of_r²SCAN's_distance": {"ZBL": 14.0, "Kr–C": 11.7, "Molière": 17.2}, "of_the_methods_but_Hartree–Fock": {"spread_in_%_of_r²SCAN's_distance": 1.2, "against_ZBL": "all stop the atoms closer together"}}, {"energy_eV": 100, "distance_Å": {"r²SCAN": 1.003, "LDA": 1.0, "PBE0": 1.004, "ωB97M-V": 1.005, "Hartree–Fock": 1.006, "MP2": 1.003, "CCSD(T)": 1.003, "ZBL": 1.097, "Kr–C": 1.09, "Molière": 1.167}, "formulas'_errors_in_%_of_r²SCAN's_distance": {"ZBL": 9.4, "Kr–C": 8.7, "Molière": 16.3}, "of_the_methods_but_Hartree–Fock": {"spread_in_%_of_r²SCAN's_distance": 0.5, "against_ZBL": "all stop the atoms closer together"}}, {"energy_eV": 300, "distance_Å": {"r²SCAN": 0.793, "LDA": 0.792, "PBE0": 0.794, "ωB97M-V": 0.794, "Hartree–Fock": 0.796, "MP2": 0.795, "CCSD(T)": 0.795, "ZBL": 0.833, "Kr–C": 0.831, "Molière": 0.903}, "formulas'_errors_in_%_of_r²SCAN's_distance": {"ZBL": 5.0, "Kr–C": 4.7, "Molière": 13.8}, "of_the_methods_but_Hartree–Fock": {"spread_in_%_of_r²SCAN's_distance": 0.4, "against_ZBL": "all stop the atoms closer together"}}, {"energy_eV": 1000, "distance_Å": {"r²SCAN": 0.568, "LDA": 0.568, "PBE0": 0.569, "ωB97M-V": 0.569, "Hartree–Fock": 0.569, "ZBL": 0.587, "Kr–C": 0.587, "Molière": 0.636}, "formulas'_errors_in_%_of_r²SCAN's_distance": {"ZBL": 3.2, "Kr–C": 3.3, "Molière": 12.0}, "of_the_methods_but_Hartree–Fock": {"spread_in_%_of_r²SCAN's_distance": 0.2, "against_ZBL": "all stop the atoms closer together"}}, {"energy_eV": 3000, "distance_Å": {"r²SCAN": 0.3963, "LDA": 0.3959, "PBE0": 0.3962, "ωB97M-V": 0.3963, "Hartree–Fock": 0.3962, "ZBL": 0.4045, "Kr–C": 0.4054, "Molière": 0.4255}, "formulas'_errors_in_%_of_r²SCAN's_distance": {"ZBL": 2.1, "Kr–C": 2.3, "Molière": 7.4}, "of_the_methods_but_Hartree–Fock": {"spread_in_%_of_r²SCAN's_distance": 0.1, "against_ZBL": "all stop the atoms closer together"}}]}, "momentum_transfer_cross_section": {"about": "The classical scattering integral of 1 − cos θ over the impact area, at that energy in the centre-of-mass frame, by our own quadrature. A calculated curve counts only where it's positive, so the pair's attraction is left out. The nuclear stopping is the energy that the moving atom loses to one at rest, integrated over the impact area, and so is that area times half its loss in a head-on collision. It's for the elements' mean masses, and leaves out electronic stopping.", "values": [{"energy_eV": 100, "area_Å²": {"r²SCAN": 3.64, "LDA": 3.62, "PBE0": 3.65, "ωB97M-V": 3.66, "Hartree–Fock": 3.66, "MP2": 3.63, "CCSD(T)": 3.64, "ZBL": 4.45, "Kr–C": 4.37, "Molière": 4.93}, "formulas'_errors_in_%_of_r²SCAN's_area": {"ZBL": 22.2, "Kr–C": 20.2, "Molière": 35.7}, "nuclear_stopping": {"Zn on Ge": {"energy_in_the_laboratory_eV": 190, "eV_Å²": {"r²SCAN": 345.0, "ZBL": 421.0}}, "Ge on Zn": {"energy_in_the_laboratory_eV": 211, "eV_Å²": {"r²SCAN": 383.0, "ZBL": 468.0}}}}, {"energy_eV": 300, "area_Å²": {"r²SCAN": 2.33, "LDA": 2.32, "PBE0": 2.33, "ωB97M-V": 2.33, "Hartree–Fock": 2.33, "MP2": 2.33, "CCSD(T)": 2.33, "ZBL": 2.64, "Kr–C": 2.62, "Molière": 3.07}, "formulas'_errors_in_%_of_r²SCAN's_area": {"ZBL": 13.3, "Kr–C": 12.8, "Molière": 31.9}, "nuclear_stopping": {"Zn on Ge": {"energy_in_the_laboratory_eV": 570, "eV_Å²": {"r²SCAN": 661.0, "ZBL": 749.0}}, "Ge on Zn": {"energy_in_the_laboratory_eV": 633, "eV_Å²": {"r²SCAN": 734.0, "ZBL": 832.0}}}}, {"energy_eV": 1000, "area_Å²": {"r²SCAN": 1.27, "LDA": 1.27, "PBE0": 1.27, "ωB97M-V": 1.27, "Hartree–Fock": 1.27, "ZBL": 1.36, "Kr–C": 1.36, "Molière": 1.62}, "formulas'_errors_in_%_of_r²SCAN's_area": {"ZBL": 7.3, "Kr–C": 7.4, "Molière": 27.4}, "nuclear_stopping": {"Zn on Ge": {"energy_in_the_laboratory_eV": 1900, "eV_Å²": {"r²SCAN": 1200.0, "ZBL": 1290.0}}, "Ge on Zn": {"energy_in_the_laboratory_eV": 2111, "eV_Å²": {"r²SCAN": 1340.0, "ZBL": 1440.0}}}}, {"energy_eV": 3000, "area_Å²": {"r²SCAN": 0.646, "LDA": 0.644, "PBE0": 0.646, "ωB97M-V": 0.646, "Hartree–Fock": 0.646, "ZBL": 0.679, "Kr–C": 0.682, "Molière": 0.78}, "formulas'_errors_in_%_of_r²SCAN's_area": {"ZBL": 5.1, "Kr–C": 5.6, "Molière": 20.8}, "nuclear_stopping": {"Zn on Ge": {"energy_in_the_laboratory_eV": 5701, "eV_Å²": {"r²SCAN": 1840.0, "ZBL": 1930.0}}, "Ge on Zn": {"energy_in_the_laboratory_eV": 6333, "eV_Å²": {"r²SCAN": 2040.0, "ZBL": 2140.0}}}}]}, "electronic_states": {"about": "In r²SCAN. The screening is the energy as a share of the bare nuclei's repulsion. The spin is the excess of electrons with one spin over those with the other, or 2S. Where S² is well over S(S + 1), the determinant mixes several spin states, and its spin needn't be the true ground state's. Other methods' spins are given where their lowest configuration's differs. A dipole is positive if the second atom's end is. The next configuration's energy is over the lowest's, and is given only where one that was run lies within 1 eV. It has to differ in its numbers of σ, π, δ or φ electrons, or of doubly filled orbitals.", "values": [{"distance_Å": 0.25, "screening": 0.178, "electrons": "26 σ, 24 π, 12 δ", "spin": 0, "S²": 0.0, "highest_filled_level_eV": -7.72, "dipole_D": 0.13, "starts_tried": 6}, {"distance_Å": 0.3, "screening": 0.14, "electrons": "26 σ, 24 π, 12 δ", "spin": 0, "S²": 0.0, "highest_filled_level_eV": -7.04, "dipole_D": 0.11, "starts_tried": 7}, {"distance_Å": 0.35, "screening": 0.109, "electrons": "28 σ, 24 π, 10 δ", "spin": 2, "S²": 2.0, "highest_filled_level_eV": -4.4, "dipole_D": 0.34, "next_configuration_eV": 0.25, "starts_tried": 20}, {"distance_Å": 0.4, "screening": 0.0845, "electrons": "28 σ, 24 π, 10 δ", "spin": 2, "S²": 2.0, "highest_filled_level_eV": -4.13, "dipole_D": 0.45, "next_configuration_eV": 0.78, "starts_tried": 23}, {"distance_Å": 0.45, "screening": 0.0671, "electrons": "28 σ, 24 π, 10 δ", "spin": 2, "S²": 2.0, "highest_filled_level_eV": -3.8, "dipole_D": 0.54, "next_configuration_eV": 0.13, "starts_tried": 24}, {"distance_Å": 0.5, "screening": 0.0544, "electrons": "26 σ, 28 π, 8 δ", "spin": 0, "S²": 0.0, "highest_filled_level_eV": -2.93, "dipole_D": 2.45, "spin_in_other_methods": {"Hartree–Fock": 4}, "next_configuration_eV": 0.33, "starts_tried": 18}, {"distance_Å": 0.6, "screening": 0.0362, "electrons": "26 σ, 28 π, 8 δ", "spin": 0, "S²": 0.0, "highest_filled_level_eV": -7.2, "dipole_D": 0.99, "starts_tried": 8}, {"distance_Å": 0.7, "screening": 0.0245, "electrons": "26 σ, 28 π, 8 δ", "spin": 0, "S²": 0.0, "highest_filled_level_eV": -7.14, "dipole_D": 0.55, "starts_tried": 6}, {"distance_Å": 0.8, "screening": 0.0168, "electrons": "26 σ, 28 π, 8 δ", "spin": 0, "S²": 0.0, "highest_filled_level_eV": -7.57, "dipole_D": -0.24, "spin_in_other_methods": {"Hartree–Fock": 2}, "starts_tried": 9}, {"distance_Å": 0.9, "screening": 0.0111, "electrons": "27 σ, 27 π, 8 δ", "spin": 2, "S²": 2.01, "highest_filled_level_eV": -5.89, "dipole_D": 0.18, "next_configuration_eV": 0.52, "starts_tried": 12}, {"distance_Å": 1.0, "screening": 0.00733, "electrons": "27 σ, 27 π, 8 δ", "spin": 2, "S²": 2.01, "highest_filled_level_eV": -5.45, "dipole_D": 0.01, "next_configuration_eV": 0.37, "starts_tried": 11}, {"distance_Å": 1.1, "screening": 0.00494, "electrons": "28 σ, 26 π, 8 δ", "spin": 2, "S²": 2.01, "highest_filled_level_eV": -5.52, "dipole_D": 0.4, "next_configuration_eV": 0.15, "starts_tried": 11}, {"distance_Å": 1.2, "screening": 0.00336, "electrons": "28 σ, 26 π, 8 δ", "spin": 2, "S²": 2.01, "highest_filled_level_eV": -5.67, "dipole_D": 0.03, "next_configuration_eV": 0.58, "starts_tried": 10}, {"distance_Å": 1.3, "screening": 0.0023, "electrons": "28 σ, 26 π, 8 δ", "spin": 2, "S²": 2.01, "highest_filled_level_eV": -5.81, "dipole_D": -0.3, "next_configuration_eV": 0.95, "starts_tried": 11}, {"distance_Å": 1.4, "screening": 0.00156, "electrons": "28 σ, 26 π, 8 δ", "spin": 2, "S²": 2.01, "highest_filled_level_eV": -5.93, "dipole_D": -0.59, "starts_tried": 13}, {"distance_Å": 1.5, "screening": 0.00103, "electrons": "28 σ, 26 π, 8 δ", "spin": 2, "S²": 2.01, "highest_filled_level_eV": -5.73, "dipole_D": -0.84, "starts_tried": 13}, {"distance_Å": 1.6, "screening": 0.000658, "electrons": "28 σ, 26 π, 8 δ", "spin": 2, "S²": 2.01, "highest_filled_level_eV": -5.55, "dipole_D": -1.06, "starts_tried": 13}, {"distance_Å": 1.8, "screening": 0.000194, "electrons": "28 σ, 26 π, 8 δ", "spin": 2, "S²": 2.01, "highest_filled_level_eV": -5.25, "dipole_D": -1.4, "starts_tried": 14}, {"distance_Å": 2.0, "screening": -3.77e-05, "electrons": "28 σ, 26 π, 8 δ", "spin": 2, "S²": 2.01, "highest_filled_level_eV": -5.0, "dipole_D": -1.64, "starts_tried": 14}, {"distance_Å": 2.2, "screening": -0.000142, "electrons": "28 σ, 26 π, 8 δ", "spin": 2, "S²": 2.01, "highest_filled_level_eV": -4.81, "dipole_D": -1.79, "starts_tried": 15}]}, "convergence_with_the_basis": [{"distance_Å": 0.4, "r²SCAN_eV": {"double_zeta": 2970.7, "triple_zeta": 2918.7, "quadruple_zeta": 2914.1}, "triple_over_quadruple_in_%": 0.2}, {"distance_Å": 0.8, "r²SCAN_eV": {"double_zeta": 292.5, "triple_zeta": 289.8, "quadruple_zeta": 289.6}, "triple_over_quadruple_in_%": 0.1}, {"distance_Å": 1.3, "r²SCAN_eV": {"double_zeta": 24.63, "triple_zeta": 24.43, "quadruple_zeta": 24.38}, "triple_over_quadruple_in_%": 0.2}, {"distance_Å": 1.8, "r²SCAN_eV": {"double_zeta": 1.561, "triple_zeta": 1.493, "quadruple_zeta": 1.479}, "triple_over_quadruple_in_%": 0.9}], "against_VASP": {"about": "How close VASP's PAW files can come. These are other runs than those above: r²SCAN without spin and with Fermi smearing of 0.3 eV, for the pair and its atoms, so that both codes treat spin and occupations alike. The values are free energies. VASP had its PBE-made files, a cubic box of 11 Å and the stated cutoff. Its error is against PySCF with all electrons, and includes those of its frozen cores, its overlapping spheres, its cutoff and its box, and that of PySCF's basis. The box's reached 3.5% in tests with Cs, at 3 eV. VASP's error is given as a percentage only where the all-electron repulsion is over 3 eV. A null is a run that didn't converge or finish, as VASP's may not where its spheres overlap far.", "values": [{"distance_Å": 0.9, "all_electrons_eV": 170.5, "VASP_eV": {"Zn and Ge at 400 eV": 81.56, "Zn and Ge_d at 400 eV": 157.1, "Zn_sv_GW and Ge_sv_GW at 900 eV": 263.0}, "error_in_%": {"Zn and Ge at 400 eV": -52.2, "Zn and Ge_d at 400 eV": -7.9, "Zn_sv_GW and Ge_sv_GW at 900 eV": 54.2}}, {"distance_Å": 1.0, "all_electrons_eV": 101.3, "VASP_eV": {"Zn and Ge at 400 eV": 52.14, "Zn and Ge_d at 400 eV": 93.53, "Zn_sv_GW and Ge_sv_GW at 900 eV": 139.3}, "error_in_%": {"Zn and Ge at 400 eV": -48.5, "Zn and Ge_d at 400 eV": -7.6, "Zn_sv_GW and Ge_sv_GW at 900 eV": 37.6}}, {"distance_Å": 1.1, "all_electrons_eV": 61.94, "VASP_eV": {"Zn and Ge at 400 eV": 35.21, "Zn and Ge_d at 400 eV": 57.74, "Zn_sv_GW and Ge_sv_GW at 900 eV": 75.78}, "error_in_%": {"Zn and Ge at 400 eV": -43.2, "Zn and Ge_d at 400 eV": -6.8, "Zn_sv_GW and Ge_sv_GW at 900 eV": 22.3}}, {"distance_Å": 1.2, "all_electrons_eV": 38.74, "VASP_eV": {"Zn and Ge at 400 eV": 25.01, "Zn and Ge_d at 400 eV": 36.9, "Zn_sv_GW and Ge_sv_GW at 900 eV": 43.03}, "error_in_%": {"Zn and Ge at 400 eV": -35.4, "Zn and Ge_d at 400 eV": -4.7, "Zn_sv_GW and Ge_sv_GW at 900 eV": 11.1}}, {"distance_Å": 1.3, "all_electrons_eV": 24.48, "VASP_eV": {"Zn and Ge at 400 eV": 18.16, "Zn and Ge_d at 400 eV": 24.05, "Zn_sv_GW and Ge_sv_GW at 900 eV": 25.42}, "error_in_%": {"Zn and Ge at 400 eV": -25.8, "Zn and Ge_d at 400 eV": -1.8, "Zn_sv_GW and Ge_sv_GW at 900 eV": 3.9}}, {"distance_Å": 1.4, "all_electrons_eV": 15.44, "VASP_eV": {"Zn and Ge at 400 eV": 12.98, "Zn and Ge_d at 400 eV": 15.64, "Zn_sv_GW and Ge_sv_GW at 900 eV": 15.46}, "error_in_%": {"Zn and Ge at 400 eV": -15.9, "Zn and Ge_d at 400 eV": 1.3, "Zn_sv_GW and Ge_sv_GW at 900 eV": 0.2}}, {"distance_Å": 1.5, "all_electrons_eV": 9.584, "VASP_eV": {"Zn and Ge at 400 eV": 8.875, "Zn and Ge_d at 400 eV": 9.956, "Zn_sv_GW and Ge_sv_GW at 900 eV": 9.527}, "error_in_%": {"Zn and Ge at 400 eV": -7.4, "Zn and Ge_d at 400 eV": 3.9, "Zn_sv_GW and Ge_sv_GW at 900 eV": -0.6}}, {"distance_Å": 1.6, "all_electrons_eV": 5.745, "VASP_eV": {"Zn and Ge at 400 eV": 5.654, "Zn and Ge_d at 400 eV": 6.066, "Zn_sv_GW and Ge_sv_GW at 900 eV": 5.757}, "error_in_%": {"Zn and Ge at 400 eV": -1.6, "Zn and Ge_d at 400 eV": 5.6, "Zn_sv_GW and Ge_sv_GW at 900 eV": 0.2}}, {"distance_Å": 1.8, "all_electrons_eV": 1.56, "VASP_eV": {"Zn and Ge at 400 eV": 1.592, "Zn and Ge_d at 400 eV": 1.646, "Zn_sv_GW and Ge_sv_GW at 900 eV": 1.585}}, {"distance_Å": 2.0, "all_electrons_eV": -0.189, "VASP_eV": {"Zn and Ge at 400 eV": -0.19, "Zn and Ge_d at 400 eV": -0.181, "Zn_sv_GW and Ge_sv_GW at 900 eV": -0.184}}, {"distance_Å": 2.2, "all_electrons_eV": -0.824, "VASP_eV": {"Zn and Ge at 400 eV": -0.829, "Zn and Ge_d at 400 eV": -0.829, "Zn_sv_GW and Ge_sv_GW at 900 eV": -0.826}}]}, "notes_on_the_results": {"doubts": ["CCSD(T) gave no result at 0.25 Å, as it or its Hartree–Fock run didn't converge, or its frozen orbitals had no gap above them in the smaller basis."]}, "run_times": ["a free atom's levels in PySCF, in r²SCAN and then Hartree–Fock, to choose its frozen core, 2 runs (1 atoms): 3 s each on 16 vCPUs (AMD EPYC).", "all-electron runs of a free atom in PySCF: a search of its configurations in r²SCAN, and then LDA, PBE0, ωB97M-V, Hartree–Fock, MP2 and CCSD(T), 2 runs (1 atoms): 11 to 18 s each on 16 vCPUs (AMD EPYC).", "all-electron runs of the pair at each distance in PySCF: a search of its configurations in r²SCAN, and then LDA, PBE0, ωB97M-V, Hartree–Fock, MP2 and CCSD(T) (2 atoms): 1,713 s on 32 vCPUs (AMD EPYC).", "a search of the pair's configurations, in all-electron Hartree–Fock in PySCF (2 atoms): 765 s on 16 vCPUs (AMD EPYC).", "all-electron r²SCAN single points without spin in PySCF, of the pair and its atoms (2 atoms): 84 s on 16 vCPUs (AMD EPYC)."]}